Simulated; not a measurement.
{"formula": "K2MgV2O7", "space_group": "P4_2/mnm", "property": "effective masses", "method": {"name": "r²SCAN without spin–orbit coupling or phonons, as the bare bands' conductivity masses, averaged over each edge's carriers at 300 K", "program": "The DFT code and BoltzTraP2 26.3.1"}, "notes": ["A carrier's mass is the harmonic mean over directions.", "The distance to the next band is the least at one k-point, among the states within 0.1 eV of the edge.", "A density-of-states mass gives the effective density of states at 300 K, and can lie under the conductivity mass where a band isn't parabolic.", "Values are capped at 50 mₑ. A heavier mass is only rough, and the interpolation's noise can make it far too light.", "Coordinates of k are in the reciprocal axes of the conventional cell.", "The remaining notes are on the crystal's structure and ground state.", "In a chromate or an alkali metal's vanadate, the gap in r²SCAN can be too wide, as four were by 15 to 23% in our tests."], "caution": "Some of these results are doubtful; see the notes after them.", "structure": {"cell": {"a": 8.368, "c": 11.354}, "sites": [["K", "4f", 0.1459, 0.1459, 0], ["K", "4g", 0.3189, 0.6811, 0], ["Mg", "4d", 0, 0.5, 0.25], ["V", "8j", 0.3579, 0.3579, 0.2114], ["O", "4e", 0, 0, 0.3457], ["O", "8j", 0.359, 0.359, 0.3565], ["O", "16k", 0.0891, 0.676, 0.3433]], "relaxed_in": "r²SCAN", "starting_structure": "a measured one from the Crystallography Open Database"}, "values": {"electron_mass_mₑ": 32, "electron_masses_by_direction_mₑ": {"in the ab plane": 24, "along c": "over 50"}, "electron_density_of_states_mass_mₑ": 20, "effective_density_of_conduction_states_at_300_K_per_cm3": 2.3e+21, "conduction_bottom_at": "near k = (0.24, 0.02, 0.02)", "distance_to_the_next_conduction_band_eV": 0.0, "hole_mass_mₑ": 6.0, "hole_masses_by_direction_mₑ": {"in the ab plane": 8.2, "along c": 3.9}, "hole_density_of_states_mass_mₑ": 5.8, "effective_density_of_valence_states_at_300_K_per_cm3": 3.5e+20, "valence_top_at": "Γ", "distance_to_the_next_valence_band_eV": 0.0}, "ground_state": {"method": "r²SCAN", "program": "dft", "energy_above_hull_meV_per_atom": 0, "magnetic_order": "none"}, "notes_on_the_results": {"notes": ["The conduction band comes within 0.02 eV of its bottom at Γ too.", "Electrons, whose edge lies at a point near k = (0.24, 0.02, 0.02): 24.5 mₑ in the ab plane and 80 along c, with a harmonic mean of 31.9. Their band comes within 0.02 eV of that edge at Γ, where the gap counts as direct. Their density-of-states mass, with all bands and valleys, is 20.1 mₑ. At the edge's own wavevector, the next band lies 0.02 eV higher. Among the states within 0.1 eV of the edge, that vertical distance falls to zero."], "on_the_method": {"known_error": "We have no test on bands as narrow as its electrons' and holes', whose masses depend strongly on the functional, and whose real carriers often hop as small polarons."}}, "run_times": {"this_property": ["r²SCAN single point with band energies, 5 runs (48 atoms, 18 k-points): from 17 s (bands at 15 k-points) to 2.1 min (bands at 320 k-points) on 16 vCPUs (AMD EPYC), summing to 5.5 min.", "r²SCAN single point with band energies (48 atoms, 18 k-points, bands at 1 k-point): 22 s on 4 vCPUs (AMD EPYC).", "BoltzTraP2, band interpolation and Boltzmann transport (48 atoms, 27 bands, 119 irreducible k-points): 4 s on 4 vCPUs (AMD EPYC).", "Together these used 89 vCPU-minutes."]}}